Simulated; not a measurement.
{"formula": "K2SnBi2", "space_group": "C2/m", "property": "Bader charges", "method": {"name": "r²SCAN+rVV10, with Bader's analysis of the density", "program": "our DFT code", "known_error": "In our tests on over 100 crystals, our DFT code's and VASP's mean charges of an element differed by 0.01 e in the median, and by about 0.3 e at most, in perchlorates, where our DFT code's match a calculation with all the electrons."}, "notes": ["Sites are numbered by element in the order of the structure's list, and are given only where an element's atoms differ by 0.05 e or more.", "A Bader charge is not an oxidation state: in a salt it's usually smaller, and in an alloy it also counts how the atoms share the space.", "Our own script averages the atoms' charges, and gives any maximum of the density on a bond between two like atoms of a non-metal or metalloid to those atoms.", "Electrons between the atoms, as in an electride, count as an atom's unless the density has a maximum there.", "The values leave out spin–orbit coupling."], "caution": "The crystal's structure or ground state is in some doubt; see the notes after the results.", "structure": {"cell": {"a": 12.533, "b": 5.736, "c": 11.342, "beta": 115.71}, "sites": [["K", "4i", 0.0023, 0, 0.1722], ["K", "4i", 0.1696, 0, 0.5953], ["Sn", "4i", 0.2889, 0, 0.1572], ["Bi", "4i", 0.3605, 0, 0.936], ["Bi", "4i", 0.4689, 0, 0.6168]], "relaxed_in": "r²SCAN+rVV10", "starting_structure": "a calculated one from the Alexandria database"}, "values": {"mean_charges_e": {"K": 0.75, "Sn": -0.13, "Bi": -0.68}, "charges_of_unlike_sites_e": {"Bi1": -0.49, "Bi2": -0.87}, "mean_basin_volumes_Å3": {"K": 23.6, "Sn": 38.5, "Bi": 49.0}}, "ground_state": {"method": "r²SCAN+rVV10", "program": "our DFT code", "energy_above_hull_meV_per_atom": 21, "magnetic_order": "none"}, "notes_on_the_results": {"notes": ["The remaining notes are on the crystal's structure and ground state.", "The ground state's bands, in r²SCAN+rVV10, touch or overlap only slightly, and that functional can close a real gap.", "Spin–orbit coupling takes the ground state's density of states at the Fermi level from 0.05 to 0.11 per eV per atom."]}, "run_times": {"this_property": ["Our DFT code, r²SCAN+rVV10 single point with Bader charges (10 atoms, 120 k-points): 13 s on 16 vCPUs (Intel Xeon)."]}}